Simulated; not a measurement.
{"formula": "MgTa4Se8", "space_group": "C2/m", "property": "electric field gradients and quadrupole couplings", "method": {"name": "r²SCAN", "program": "dft", "known_error": "In our tests on 74 crystals, none a known magnet or with a U, 83 quadrupole couplings lay typically 10% from the measured ones, but small ones can be far off, and in four salts with nearly degenerate d orbitals Fe's Mössbauer splittings were mostly 1.6 to 3 times too large."}, "notes": ["The gradients are for atoms at rest. Vzz is the tensor's principal value of largest size. A coupling is the size of eQVzz/h, for the isotope's tabulated quadrupole moment Q (Stone, IAEA, INDC(NDS)-0833, 2021). A site's number counts its element's sites in the structure's order.", "Spin–orbit coupling is left out, which can move the gradients at and beside Ta. In our tests it moved some heavy elements' by next to nothing, and Bi's in Bi₂Se₃ by over half.", "The gradients are those of the magnetic state, whose order, uneven filling of the orbitals or slight distortion can give a site a gradient or an asymmetry that the structure's symmetry forbids. Where it makes a site's atoms differ, the largest is given. An NQR line leaves out the hyperfine field of that order, which would split it.", "The remaining notes are on the crystal's structure and ground state.", "The ground state's two gaps alone don't show whether spin–orbit coupling has inverted the bands.", "r²SCAN can choose the wrong magnetic order, or give one to a crystal that really has none."], "caution": "Some of these results are doubtful; see the notes after them.", "structure": {"cell": {"a": 12.268, "b": 7.215, "c": 8.67, "beta": 131.26}, "sites": [["Mg", "2a", 0, 0, 0], ["Ta", "4h", 0, 0.3005, 0.5], ["Ta", "4i", 0.2834, 0, 0.5104], ["Se", "4i", 0.007, 0, 0.6999], ["Se", "4i", 0.443, 0, 0.2076], ["Se", "8j", 0.2183, 0.255, 0.2558]], "relaxed_in": "r²SCAN", "starting_structure": "a calculated one from the Alexandria database"}, "values": {"sites": {"Mg": {"Vzz_1e21_V_per_m2": -1.26, "asymmetry": 0.46, "Vzz_axis": "towards a neighbouring Se", "isotope": "25Mg", "quadrupole_coupling_size_MHz": 6.07, "highest_NQR_line_MHz": 1.75}, "Ta1": {"Vzz_1e21_V_per_m2": 8.25, "asymmetry": 0.74, "isotope": "181Ta", "quadrupole_coupling_size_MHz": 632, "highest_NQR_line_MHz": 128}, "Ta2": {"Vzz_1e21_V_per_m2": 15.5, "asymmetry": 0.92, "isotope": "181Ta", "quadrupole_coupling_size_MHz": 1187, "highest_NQR_line_MHz": 231}, "Se1": {"Vzz_1e21_V_per_m2": 3.3, "asymmetry": 0.79}, "Se2": {"Vzz_1e21_V_per_m2": 3.84, "asymmetry": 0.57}, "Se3": {"Vzz_1e21_V_per_m2": -2.58, "asymmetry": 0.34}}}, "ground_state": {"method": "r²SCAN", "program": "dft", "energy_above_hull_meV_per_atom": 52, "magnetic_order": "antiferromagnetic"}, "notes_on_the_results": {"notes": ["Where the asymmetry is near 1, Vzz's sign and axis say little.", "The remaining notes are on the crystal's structure and ground state.", "The crystal lies 52 meV per atom above another structure of this formula, one built by analogy with a form of MnNb₄Se₈, in space group P6_3/mmc.", "Only some starts reach its moments, and DFT often gives such a metal moments that the real one lacks, so this one's may not be real.", "In r²SCAN, a gap as narrow as this crystal's is often half the real one, or less."]}, "run_times": {"this_property": ["r²SCAN single point with electric field gradients, 2 runs (13 atoms, spin-polarised): 4.0 min (320 k-points) and 6.2 min (648 k-points) on 16 vCPUs (Intel Xeon)."]}}